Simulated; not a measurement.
{"formula": "La3ScO", "space_group": "Pm-3m", "property": "relaxed structure and formation energy", "method": {"name": "r²SCAN+rVV10", "program": "dft", "known_error": "On compounds with a large volume per atom in our tests, it missed measured formation enthalpies by 0.06 eV per atom and volumes by 1.7% on average. Its competing phases and elements may have used one too. Put on one zero, their energies agreed within 0.13 meV per atom in nine of ten, but about one magnetic run in fifty ended in another state."}, "notes": ["A learned potential took the relaxation's first steps, and DFT finished it. No distortion of lower symmetry was looked for, except any that an order of spins or orbitals brings, so the crystal may be unstable against one.", "The hull is built from a list of measured and predicted phases of these elements, in the same method. Most of those were relaxed by a learned potential and then loosely by DFT, which in a few left the potential's cell as it was.", "In our tests the cohesive energies of 22 transition metals missed by 0.4 eV per atom on average, and a compound carries its elements' errors in proportion.", "The states at the Fermi level are averaged over about 0.1 eV.", "Our list of phases has no other structure of this formula, so none was compared."], "structure": {"cell": {"a": 5.102}, "sites": [["La", "3c", 0, 0.5, 0.5], ["Sc", "1a", 0, 0, 0], ["O", "1b", 0.5, 0.5, 0.5]], "relaxed_in": "r²SCAN+rVV10", "before_relaxation": {"source": "a calculated one from the Alexandria database", "space_group": "Pm-3m", "cell": {"a": 5.121}, "sites": [["La", "3c", 0, 0.5, 0.5], ["Sc", "1a", 0, 0, 0], ["O", "1b", 0.5, 0.5, 0.5]]}}, "values": {"formation_energy_eV_per_atom": -1.251, "energy_above_hull_meV_per_atom": 55, "cohesive_energy_eV_per_atom": 5.2, "band_gap_eV": 0.0, "states_at_fermi_level_per_eV_per_atom": 0.81, "unenhanced_sommerfeld_coefficient_mJ_per_K2_per_mol_of_atoms": 1.91, "density_g_per_cm3": 5.97, "volume_Å3_per_atom": 26.56, "magnetic_order": "none", "dimensions_of_bonding": 3, "is_polar": false, "nearest_neighbours_Å": {"La–O": 2.55, "La–Sc": 3.61}, "neighbours": {"La": "2 O at 2.55 Å (180° apart), 8 La at 3.61 Å and 4 Sc at 3.61 Å", "Sc": "12 La at 3.61 Å [cuboctahedron]", "O": "6 La at 2.55 Å [OLa₆ octahedron]"}, "lowest_mixture_of_other_formulas": [{"formula": "La", "share_of_atoms": 0.6}, {"formula": "Sc2O3", "space_group": "Ia-3", "share_of_atoms": 0.25, "formation_energy_eV_per_atom": -3.914, "structure_is_from": "the Materials Project"}, {"formula": "Sc2O", "space_group": "I4_1/amd", "share_of_atoms": 0.15, "formation_energy_eV_per_atom": -2.188, "structure_is_from": "OQMD"}], "energy_above_that_mixture_meV_per_atom": 55}, "notes_on_the_results": {"notes": ["The formation energy is relative to double hcp La, hcp Sc (ferromagnetic in r²SCAN+rVV10, unlike the real metal; the moments lower it by about 40 meV per atom) and O₂ molecules.", "No lower state came from starting with parallel or opposed spins."]}, "run_times": {"relaxation_and_ground_state": ["The learned potential PET-MAD, first guess at the structure, which DFT may not use (5 atoms): 11 s on 4 vCPUs (AMD EPYC).", "r²SCAN+rVV10 single point, 9 runs: from 5 s (5 atoms, 256 k-points, light settings) to 18 s (10 atoms, 128 k-points, spin-polarised, light settings) on 4 vCPUs (AMD EPYC), summing to 90 s.", "r²SCAN+rVV10 relaxation (5 atoms, 250 k-points, 4 steps): 9 s on 4 vCPUs (AMD EPYC).", "r²SCAN+rVV10 single point with band energies (5 atoms, 500 k-points, bands at 78 k-points): 9 s on 4 vCPUs (AMD EPYC).", "Together these used 7.9 vCPU-minutes."]}}